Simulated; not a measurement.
{"formula": "LiAc3Mn2O9", "space_group": "P-3m1", "property": "magnetic ordering temperature, exchange couplings and magnons", "method": {"name": "r²SCAN+U (U = 1.7 eV on Mn) fit to collinear orders' energies, with a classical Monte Carlo", "program": "The DFT code and UppASD 6.0.2", "known_error": "On oxides and fluorides with a U it was mostly too low, and came within a quarter of the measured ordering temperature for 7 of 9 in our first test but only 1 of 11 in a second, where it gave 0.1 to 2 times the measured one, and it was far too high for a ferromagnetic iodide."}, "notes": ["The couplings are from the energies of collinear orders, with the relaxed crystal held. 13 runs were made, in cells of up to 30 atoms. The k-meshes have 24 to 64 points.", "The magnons are from linear spin-wave theory without anisotropy.", "The Curie–Weiss temperature is much rougher than an ordering temperature, and can have the wrong sign where couplings compete.", "A coupling's neighbours are the number of such pairs that an atom of its first site has, on average.", "With the same couplings, quantum spins S would have mean-field and Curie–Weiss temperatures (S + 1)/S times as large as these classical ones.", "With a U the couplings and magnons may still be too strong. Classical spins order too low, which can hide that in the temperature.", "The values leave out spin–orbit coupling.", "The remaining notes are on the crystal's structure and ground state.", "In our tests on oxides, the gap in r²SCAN with a U missed measured ones by 0.5 eV on average, and was about as often too wide as too narrow.", "With spin–orbit coupling a gap in r²SCAN+U is usually too narrow, so it needn't be nearer the real one than the gap without.", "r²SCAN+U can choose the wrong magnetic order, or give one to a crystal that really has none."], "structure": {"cell": {"a": 5.519, "c": 6.782}, "sites": [["Li", "1a", 0, 0, 0], ["Mn", "2d", "1/3", "2/3", 0.3304], ["Ac", "1b", 0, 0, 0.5], ["Ac", "2d", "1/3", "2/3", 0.8411], ["O", "3f", 0.5, 0, 0.5], ["O", "6i", 0.1745, 0.8255, 0.1771]], "relaxed_in": "r²SCAN+U (U = 1.7 eV on Mn)", "starting_structure": "a calculated one from the Alexandria database"}, "values": {"neel_temperature_K": 30, "mean_field_temperature_K": 59, "curie_weiss_temperature_K": -98, "model_keeps_the_order": true, "magnon_bandwidth_meV": 11, "fastest_magnon_speed_km_per_s": 5.5, "slowest_magnon_speed_km_per_s": 2.2, "mean_spins_with_what_they_induce_μB": {"Mn": 3.0}, "chief_couplings": [{"pair": "Mn–Mn", "distance_Å": 3.93, "neighbours": 3, "spins": "opposed", "J_meV": -5.53}, {"pair": "Mn–Mn", "distance_Å": 5.5, "neighbours": 3, "spins": "opposed", "J_meV": -1.23}, {"pair": "Mn–Mn", "distance_Å": 5.52, "neighbours": 6, "spins": "parallel", "J_meV": -0.86}, {"pair": "Mn–Mn", "distance_Å": 6.78, "neighbours": 2, "spins": "parallel", "J_meV": 0.09}]}, "ground_state": {"method": "r²SCAN+U", "program": "dft", "energy_above_hull_meV_per_atom": 0, "magnetic_order": "antiferromagnetic"}, "notes_on_the_results": {"notes": ["They are fitted to E = −Σ J e·e over pairs of unit vectors, so a positive J favours parallel spins. There are 6 couplings, out to 7.8 Å, which take in those of longer bonds. Of the couplings, 2 are too small to tell from none, and taken as none. The fit misses the energies by 0.06 meV per spin, where those energies span 20 meV per spin.", "All of one atom's couplings add up to: Mn +15.3 meV. In such a sum each counts as positive where it favours this order. In the model, parallel spins lie 20 meV per spin above this order, with the structure held.", "In the model this order is stable against every small turn, so no spiral, canting or other order lies lower."]}, "run_times": {"this_property": ["r²SCAN+U single point, 6 runs (spin-polarised): from 26 s (15 atoms, 4×4×4 k-mesh) to 68 s (30 atoms, 36 k-points) on 4 vCPUs, summing to 4.4 min.", "r²SCAN+U single point, 7 runs (30 atoms, spin-polarised): from 10 s to 62 s (both of those: 24 k-points) on 16 vCPUs, summing to 3.0 min.", "UppASD, classical Heisenberg Monte Carlo temperature scan with the model's ground state and spin waves (2 spins and 14 couplings per cell, supercells of some thousands of spins): 21 s on 16 vCPUs (AMD EPYC).", "Together these used 71 vCPU-minutes."]}}